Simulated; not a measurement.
{"material": "rutile TiO₂ with 2 Al for Ti and 1 O vacancy in 24 formula units, in the lowest arrangement found, stress-free", "wanted": "its permittivity, soft modes and gap, as a capacitor's dielectric", "series": ["rutile TiO₂ with n times 2 Al for Ti and 1 O vacancy, in the lowest arrangement found, stress-free: the share changes", "rutile TiO₂ with 2 M for Ti and 1 O vacancy in 24 formula units, in the lowest arrangement found, stress-free: M changes"], "method": "Plane-wave PAW DFT in VASP 6.6.1 (a patched build, r10), at 0 K and without spin, in a neutral periodic cell, Ti₂₂Al₂O₄₇. It has a cutoff of 600 eV, mostly the GW potentials, a correction for Pulay stress, and 4 k-points, moved a quarter of a step off Γ. The learned potential PET-MAD relaxed all 100 distinct arrangements of the added and missing atoms. It then searched for distortions from 222 shaken starts, and PBEsol relaxed its lowest 7 minima and went on from the lowest. The arrangements had two searches, of which the second and longer favoured symmetric ones, and replaced the first only if PBEsol put it 3 meV per formula unit lower. Each functional relaxed the atoms and the lattice itself, and went on downhill wherever a vibration at Γ was unstable, alone or with a strain, whose stiffness was taken from the learned potential. So only distortions with this cell's period were tried. Force constants are by central differences: along all 210 directions in PBEsol, and along the soft and polar ones (24 in r²SCAN+rVV10 and 27 in the LDA) in the others, with PBEsol's between the rest. Optical permittivities and Born charges are by perturbation theory, which VASP doesn't have for meta-GGAs. So each permittivity that is labelled r²SCAN+rVV10 has that functional's structure and forces, but PBEsol's optical part and Born charges on that structure. For fields of 1 MV/cm, the atoms are relaxed at fixed strain under the field's forces on their zero-field Born charges, with the symmetry that the field leaves. Gaps are on a finer mesh through Γ. A hybrid's is for the r²SCAN+rVV10 structure, as PBEsol's gap there plus the hybrid's change from it on a coarse mesh. The dielectric-dependent hybrid is PBE0 with its share of exact exchange set to 1 over PBEsol's mean optical permittivity there.", "definitions": "Permittivities are relative and at fixed strain, for one domain with classical ions at 0 K, and have no part from moving walls, hopping defects or carriers. a, b and c are the conventional axes of the ideal rutile structure, as this cell deforms them. Where it shears them, values along a, b and c are along the three perpendicular directions that lie nearest to them. A mean is a third of the trace. A numerical range is for every force constant being 0.1 eV/Å² stiffer or softer, and a permittivity is given as over a value where a direction that carries a dipole is too flat to resolve. The permittivity between two fields is the change in electric displacement over the change in field, each applied to the relaxed cell. An axis's soft mode is the lowest transverse vibration that gives at least a tenth of the ions' permittivity along it, or else the one that gives most. Where several give about a tenth, a slight change in the forces can change which that is. A negative frequency is an imaginary one. A polar distortion is one that allows a polarisation which the ions on their ideal sites wouldn't, and may be only a dopant's off-centring. Shifts are from the nearest ideal sites, less the anions' mean shift. Their polarisation has no part from the electrons, and includes that of the atoms that move around a dopant or vacancy, which isn't ferroelectricity. Space groups hold within 0.012 Å, and coordinations are Hoppe's effective ones. A cell's framework is the bonds of the cations on Ti's sites, up to 1.3 times each one's mean length. The cell counts as its phase while it keeps most of the ideal framework's bonds, gains few others, and keeps roughly its shape, so it may be tilted, distorted, or rebuilt around a dopant.", "known_errors": ["Against measurements, where the first method is judged by marks that were set beforehand. In these checks alone, a cell with any polar distortion counts as having a 1/ε of 0, since none of the measured crystals is ferroelectric.", "1/ε of rutile, anatase, SnO₂ and GeO₂ at room temperature, in r²SCAN+rVV10, PBEsol and the LDA: 7 values are off by a mean 27%, 31% and 21%, or with signs −23%, −31% and −19% (mark 20%). That misses.", "1/ε of rutile, titanates and BaZrO₃ under 50 K, in r²SCAN+rVV10, PBEsol and the LDA: 6 values are off by a mean 32%, 49% and 31%, or with signs −27%, −49% and −2.7% (mark 20%). That misses.", "1/ε between undoped oxides or their axes, in r²SCAN+rVV10, PBEsol and the LDA: 20 changes are off by 23%, 24% and 26% of their mean size (mark 50%); the sign is right in 20, 20 and 20 of 20 (mark 80%). That passes. Scored again afterwards, with each polar cell's own permittivity: 20 changes are off by 24%, 26% and 26% of their mean size; the sign is right in 20, 19 and 20 of 20.", "1/ε with doping or alloying, in rutile, perovskites and MgO, where Al in rutile has only a sign, in r²SCAN+rVV10, PBEsol and the LDA: 7 changes are off by 132%, 122% and 136% of their mean size (mark 50%); the sign is right in 8, 5 and 7 of 10 (mark 80%). That misses. Scored again afterwards, with each polar cell's own permittivity: 7 changes are off by 62%, 72% and 63% of their mean size; the sign is right in 8, 6 and 7 of 10.", "SrTiO₃'s permittivity between ±1 MV/cm at room temperature, from a fit that is probably extrapolated, and which of two directions in rutile a field lowers more, in r²SCAN+rVV10, PBEsol and the LDA: 1 value is off by 39%, 54% and 17%, or with signs 39%, 54% and 17% (mark 30%); the sign is right in 1, 1 and 1 of 1 (mark 100%). That misses.", "Undoped oxides' soft modes at room temperature, in r²SCAN+rVV10, PBEsol and the LDA: 11 values are off by a mean 17%, 27% and 15%, or with signs −14%, −27% and −9% (mark 15%). That misses.", "Undoped oxides' lattice constants at room temperature, in r²SCAN+rVV10, PBEsol and the LDA: 12 values are off by a mean 0.2%, 0.3% and 1.2%, or with signs −0.2%, −0.3% and −1.2% (mark 0.5%). That passes.", "Undoped oxides' optical permittivity, which for the first method is PBEsol's on its structure, in r²SCAN+rVV10, PBEsol and the LDA: 7 values are off by a mean 15%, 16% and 15%, or with signs 15%, 16% and 15% (mark 10%). That misses.", "Undoped oxides' gaps, mostly optical ones, in HSE06, the dielectric-dependent hybrid, r²SCAN+rVV10, PBEsol and the LDA: 18 values are off by a mean 8%, 6%, 29%, 42% and 40%, or with signs −2.6%, 3.0%, −29%, −42% and −40% (mark 10%); 11 changes are off by 38%, 20%, 38%, 48% and 43% of their mean size (mark 50%); the sign is right in 10, 11, 10, 9 and 10 of 11 (mark 80%). That passes.", "Undoped rutile TiO₂ is much too soft here. Its permittivity in r²SCAN+rVV10 is about 270 along a and 440 along c, against a measured 90 and 167 at room temperature, and 115 and 251 at 4 K (Samara and Peercy). So it probably turns polar too readily with strain or dopants. In PBEsol even the stress-free crystal distorts, by its vibration at (½, ½, ¼), which the real one doesn't.", "A ferroelectric cell's permittivity is that of one frozen domain. So a dopant or strain that makes it more polar can lower it here, and yet raise it at room temperature, by bringing the Curie point nearer. No such permittivity has a check against measurements.", "A finer k-mesh moved a soft mode's force constant by up to 0.1 eV/Å² in rutile, anatase and SrTiO₃, which is about 3% of a permittivity of 100, and 30% of one of 1,000. Equivalent axes can differ by as much. Four cases were repeated whole on finer meshes, which moved their gaps by under 1%.", "In the first 63 repeats in Quantum ESPRESSO, with other potentials, PBEsol's 1/ε differed by a median 3%. Soft crystals differed more: KTaO₃'s permittivity was about 330 here and 2,500 there, and BaO's 109 and 75.", "A doped cell is one arrangement, and not an average over them. So the arrangement, and the cell's shape, can decide the sign of a change, and of a trend with the share.", "The learned potential slightly favours polar forms. Of the first 135 cells that were searched again from another seed, two ended lower, by 1 and 4 meV per formula unit. "], "doubts": ["Some of these results are doubtful; see the notes after them."], "static_permittivity_along_a_b_c": {"r²SCAN+rVV10": [128, 128, 399], "PBEsol": [172, 172, 1310], "LDA": [110, 110, 290]}, "mean_static_permittivity": {"r²SCAN+rVV10": 219, "PBEsol": 550, "LDA": 170}, "principal_static_permittivities": {"r²SCAN+rVV10": [115, 142, 399], "PBEsol": [159, 185, 1310], "LDA": [97.2, 123, 290]}, "optical_permittivity_along_a_b_c": {"PBEsol on the r²SCAN+rVV10 structure": [6.56, 6.56, 7.99], "PBEsol": [6.51, 6.51, 7.96], "LDA": [6.62, 6.62, 8.02]}, "along c (the most polarisable axis in PBEsol)": {"static_permittivity's_numerical_range": {"r²SCAN+rVV10": [345, 479], "PBEsol": [840, 3090], "LDA": [264, 324]}, "permittivity_between_fields_of_±1_MV_per_cm": {"r²SCAN+rVV10": 212, "PBEsol": 272, "LDA": 195}, "polarisation_gained_in_each_field_uC_per_cm2": {"r²SCAN+rVV10": [18.7, 18.7], "PBEsol": [20.04, 27.98], "LDA": [17.22, 17.22]}, "energy_stored_in_each_field_J_per_cm3": {"r²SCAN+rVV10": [7.33, 7.33], "PBEsol": [6.42, 6.45], "LDA": [7.32, 7.32]}}, "soft_mode_along_a_b_c_per_cm": {"r²SCAN+rVV10": [75, 75, 58], "PBEsol": [68, 68, 34], "LDA": [79, 79, 71]}, "its_share_of_the_ions'_permittivity": {"r²SCAN+rVV10": [0.15, 0.15, 0.59], "PBEsol": [0.17, 0.17, 0.85], "LDA": [0.1, 0.1, 0.5]}, "the_cell's_lowest_and_highest_optical_vibration_per_cm": {"PBEsol": [20, 885]}, "gap_eV": {"r²SCAN+rVV10": 2.28, "PBEsol": 1.93, "LDA": 1.89, "HSE06": 3.48, "dielectric-dependent hybrid": 3.21}, "dielectric-dependent_hybrid's_share_of_exact_exchange": 0.142, "space_group": {"r²SCAN+rVV10": "Amm2, whose arrangement is itself polar", "PBEsol": "Cm, with a polar distortion", "LDA": "Amm2, whose arrangement is itself polar"}, "a_b_c_A": {"r²SCAN+rVV10": [4.572, 4.572, 2.949], "PBEsol": [4.582, 4.582, 2.939], "LDA": [4.54, 4.54, 2.919]}, "angles_deg": {"r²SCAN+rVV10": [90.0, 90.0, 90.7], "PBEsol": [90.0, 90.0, 90.7], "LDA": [90.0, 90.0, 90.6]}, "volume_per_formula_unit_A3": {"r²SCAN+rVV10": 30.82, "PBEsol": 30.85, "LDA": 30.07}, "mean_polar_shift_of_Ti_along_a_b_c_A": {"r²SCAN+rVV10": [-0.012, 0.012, 0.0], "PBEsol": [-0.01, 0.01, 0.011], "LDA": [-0.013, 0.013, 0.0]}, "polarisation_of_the_ions'_shifts_by_formal_charges_uC_per_cm2": {"r²SCAN+rVV10": 2.5, "PBEsol": 3.0, "LDA": 2.8}, "what_explains_them_in_r²SCAN+rVV10": {"by_element": {"Al": {"mean_bond_A": 1.912, "shortest_bond_A": 1.869, "coordination": 6.0, "largest_shift_A": 0.05, "mean_PBEsol_born_charge_along_a_b_c_e": [4.08, 4.08, 3.47]}, "Ti": {"mean_bond_A": 1.941, "shortest_bond_A": 1.751, "coordination": 5.7, "largest_shift_A": 0.35, "mean_PBEsol_born_charge_along_a_b_c_e": [5.72, 5.72, 7.26]}, "O": {"largest_shift_A": 0.13, "mean_PBEsol_born_charge_along_a_b_c_e": [-2.85, -2.85, -3.54]}}, "framework's_bonds": {"ideal": 141, "lost": 0, "new": 0}, "cations_on_the_sites_beside_each_anion_vacancy": ["Ti Ti Ti"], "valence_edge": {"over_the_mean_potential_at_the_oxygen_cores_eV": 122.76, "elements'_shares": {"O": 0.98}}, "conduction_edge": {"over_the_mean_potential_at_the_oxygen_cores_eV": 125.04, "elements'_shares": {"Ti": 0.96}}}, "changes": {"from": "rutile TiO₂, stress-free", "1000 over the mean static permittivity": {"r²SCAN+rVV10": 1.5, "PBEsol": -0.3, "LDA": 1.8, "methods_agree_on_the_sign": "too close to tell"}, "the permittivity between fields of ±1 MV/cm along the most polarisable axis": {"r²SCAN+rVV10": -92.0, "PBEsol": -143.0, "LDA": -77.0, "methods_agree_on_the_sign": "yes"}, "the gap, in eV": {"r²SCAN+rVV10": 0.07, "PBEsol": 0.06, "LDA": 0.05, "HSE06": 0.08, "dielectric-dependent hybrid": 0.21, "methods_agree_on_the_sign": "yes"}}, "r²SCAN+rVV10_structure": {"cell_A": [[0.0, 0.0, 8.846], [9.145, -0.055, 0.0], [-0.055, 9.145, 0.0]], "fractional_positions": {"Al": "0.0001 0.0038 0.9962; 0.3333 0.0038 0.9962", "Ti": "0.1667 0.2444 0.2438; 0.4978 0.2524 0.2457; 0.6667 0.9902 0.0098; 0.8355 0.2524 0.2457; 0.0005 0.0013 0.5010; 0.1667 0.2377 0.7623; 0.3328 0.0013 0.5010; 0.5014 0.2361 0.7639; 0.6667 0.0041 0.4956; 0.8319 0.2361 0.7639; 0.0005 0.4990 0.9987; 0.1667 0.7774 0.2226; 0.3328 0.4990 0.9987; 0.4971 0.7530 0.2470; 0.6667 0.5044 0.9959; 0.8362 0.7530 0.2470; 0.9814 0.4800 0.5200; 0.1667 0.7562 0.7556; 0.3519 0.4800 0.5200; 0.4978 0.7543 0.7476; 0.6667 0.5124 0.4876; 0.8355 0.7543 0.7476", "O": "0.9995 0.1510 0.1485; 0.0021 0.3521 0.3468; 0.1667 0.0972 0.3998; 0.1667 0.4009 0.0940; 0.3338 0.1510 0.1485; 0.3312 0.3521 0.3468; 0.4996 0.0978 0.4004; 0.4995 0.4036 0.0969; 0.6667 0.1516 0.1511; 0.6667 0.3495 0.3457; 0.8337 0.0978 0.4004; 0.8339 0.4036 0.0969; 0.9996 0.1543 0.6507; 0.9996 0.3493 0.8457; 0.1667 0.0982 0.9018; 0.1667 0.4107 0.5893; 0.3337 0.1543 0.6507; 0.3337 0.3493 0.8457; 0.4970 0.0946 0.9054; 0.5091 0.3981 0.6019; 0.6667 0.1484 0.6554; 0.6667 0.3446 0.8516; 0.8363 0.0946 0.9054; 0.8243 0.3981 0.6019; 0.0057 0.6504 0.1569; 0.0057 0.8431 0.3496; 0.1667 0.9125 0.0875; 0.3277 0.6504 0.1569; 0.3277 0.8431 0.3496; 0.4946 0.5952 0.4048; 0.4941 0.9011 0.0989; 0.6667 0.6514 0.1546; 0.6667 0.8454 0.3486; 0.8388 0.5952 0.4048; 0.8393 0.9011 0.0989; 0.0021 0.6532 0.6479; 0.9995 0.8515 0.8490; 0.1667 0.6002 0.9028; 0.1667 0.9060 0.5991; 0.3312 0.6532 0.6479; 0.3338 0.8515 0.8490; 0.4996 0.5996 0.9022; 0.4995 0.9031 0.5964; 0.6667 0.6543 0.6505; 0.6667 0.8489 0.8484; 0.8337 0.5996 0.9022; 0.8339 0.9031 0.5964"}}, "notes_on_the_results": {"doubts": ["In PBEsol a vibration that carries a dipole is so soft that the static permittivity along c (the most polarisable axis in PBEsol) is uncertain by more than 20%.", "The functionals differ more than twofold on the static permittivity along c (the most polarisable axis in PBEsol).", "The cell has a polar distortion in PBEsol but not in r²SCAN+rVV10 and the LDA, so their static permittivities may lie on opposite sides of a polar instability.", "In PBEsol a field of 1 MV/cm seems to switch the cell to another polarisation or form, which may even lie slightly lower, so the permittivity between the fields includes that jump, and may not be reversible.", "In r²SCAN+rVV10, PBEsol and the LDA the cell is polar, so its permittivity may be a frozen ferroelectric's, and far from that at room temperature."]}, "run_times": ["a search with the learned potential PET-MAD, 4 runs (10 to 71 atoms): 32 to 895 s each on 16 vCPUs (AMD EPYC).", "a search with the learned potential PET-MAD, 2 runs (71 atoms): 602 to 948 s each on 32 vCPUs (AMD EPYC).", "PBEsol relaxation in VASP, 22 runs (71 atoms): 489 to 1,353 s each on 32 vCPUs (AMD EPYC, Intel Xeon).", "PBEsol forces on displaced atoms in VASP, 37 runs (71 atoms): 1,854 to 3,781 s each on 32 vCPUs (AMD EPYC, Intel Xeon).", "r²SCAN+rVV10 relaxation in VASP, 3 runs (71 atoms): 2,085 to 3,081 s each on 32 vCPUs (AMD EPYC, Intel Xeon).", "PBEsol permittivity and Born charges by perturbation theory in VASP, 3 runs (71 atoms): 4,459 to 8,646 s each on 32 vCPUs (AMD EPYC).", "r²SCAN+rVV10 forces on displaced atoms in VASP, 15 runs (71 atoms): 961 to 3,132 s each on 32 vCPUs (AMD EPYC, Intel Xeon).", "r²SCAN+rVV10 relaxation under constant forces in VASP, 3 runs (71 atoms): 2,858 to 3,511 s each on 32 vCPUs (AMD EPYC, Intel Xeon).", "r²SCAN+rVV10 levels on a fine mesh in VASP (71 atoms): 2,722 s on 32 vCPUs (AMD EPYC).", "PBEsol relaxation under constant forces in VASP, 5 runs (71 atoms): 1,059 to 1,379 s each on 32 vCPUs (AMD EPYC, Intel Xeon).", "PBEsol levels on a fine mesh in VASP, 3 runs (71 atoms): 1,288 to 2,345 s each on 32 vCPUs (AMD EPYC).", "LDA relaxation in VASP, 3 runs (71 atoms): 1,262 to 1,692 s each on 32 vCPUs (AMD EPYC).", "LDA forces on displaced atoms in VASP, 9 runs (71 atoms): 649 to 2,562 s each on 32 vCPUs (AMD EPYC, Intel Xeon).", "LDA permittivity and Born charges by perturbation theory in VASP (71 atoms): 4,639 s on 32 vCPUs (AMD EPYC).", "LDA relaxation under constant forces in VASP, 2 runs (71 atoms): 1,153 to 1,208 s each on 32 vCPUs (AMD EPYC).", "LDA levels on a fine mesh in VASP (71 atoms): 2,278 s on 32 vCPUs (AMD EPYC).", "HSE06 single point in VASP, 4 runs (10 to 71 atoms): 59 to 5,129 s each on 32 vCPUs (AMD EPYC, Intel Xeon).", "dielectric-dependent hybrid single point in VASP (71 atoms): 4,239 s on 32 vCPUs (AMD EPYC).", "PBEsol relaxation in VASP, 6 runs (10 to 24 atoms): 11 to 577 s each on 16 vCPUs (AMD EPYC, Intel Xeon).", "PBEsol forces on displaced atoms in VASP, 8 runs (24 atoms): 512 to 931 s each on 16 vCPUs (AMD EPYC, Intel Xeon).", "r²SCAN+rVV10 relaxation in VASP, 2 runs (10 to 24 atoms): 203 to 1,492 s each on 16 vCPUs (AMD EPYC).", "PBEsol permittivity and Born charges by perturbation theory in VASP (24 atoms): 1,226 s on 16 vCPUs (AMD EPYC).", "r²SCAN+rVV10 forces on displaced atoms in VASP, 2 runs (24 atoms): 730 to 773 s each on 16 vCPUs (Intel Xeon).", "LDA relaxation in VASP, 2 runs (10 to 24 atoms): 18 to 877 s each on 16 vCPUs (AMD EPYC, Intel Xeon).", "LDA forces on displaced atoms in VASP (24 atoms): 286 s on 16 vCPUs (Intel Xeon).", "PBEsol levels on a fine mesh in VASP, 2 runs (10 to 24 atoms): 49 to 295 s each on 16 vCPUs (AMD EPYC, Intel Xeon)."]}